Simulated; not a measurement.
{"formula": "Pu3SnH", "space_group": "Pm-3m", "property": "orbital make-up of the electronic states", "method": {"name": "r²SCAN, with Löwdin's projections of the states", "program": "our DFT code", "known_error": "In our tests on 61 crystals, our DFT code and VASP agreed within 0.05 eV on a centre and 1 point on a share nine times in ten, but another choice of orbitals often changes a share by 10 to 60% of itself, and typically moves a centre by 0.1 eV, or by 0.3 for an early metal's d and 0.7 for a metal's p."}, "notes": ["Our DFT code projects the states on free atoms' orbitals, made orthogonal by Löwdin's method, and our own script averages over energy, so counts and shares are approximate.", "A shell's centre is the mean energy of the middle 80% of its filled states, over all its element's atoms, and its marks are the means around their 10% and 90% points. Its count includes its share of the bonds, so a formally empty shell has one too.", "Energies are from the Fermi level, and states are counted down to −12 eV, or −17 for Pu 6d, Sn 5s and Sn 5p. A shell may have gaps between its marks, so its centre is a mean and needn't be a level. Weight in a distant band can pull a mark far out, and the centre too.", "In reality the 5f states of Pu are much changed by spin–orbit coupling and by correlation, which are left out, so their figures are only a rough guide.", "Densities of states are of both spins, and are converged to about 5%, except beside narrow peaks and in dips. Those at the Fermi level are averaged over about 0.1 eV, so beside a steep edge they take in its tail.", "The rest of the states lies in shells that aren't named, such as most elements' outer s, or in no orbital, as between the atoms. Most metals' empty p shells aren't projected on, so their neighbours' counts and shares take in part of that weight.", "The d shell of Pu is wide enough to take in part of the neighbours' states, so its weight in the filled states and at the Fermi level can be too high.", "These states are calculated without spin–orbit coupling, which would split Sn 5p.", "The remaining notes are on the crystal's structure and ground state.", "A partly filled 5f shell has several states in r²SCAN, and a calculation can end in one that is up to 0.1 eV per atom above the lowest, with another gap and another ranking of the magnetic orders. In our tests, r²SCAN's volumes for metals with moments on plutonium ran from 6% too small to 10% too large.", "The ground state's moments on plutonium are the spins alone, without the orbital moments that spin–orbit coupling brings. The real moments on plutonium, and their order, may be quite different, and in many such metals they vanish.", "DFT can miss strong correlation in the 5f bands of plutonium, so the real states at the Fermi level may be quite different.", "r²SCAN can give a metal moments that are too large, or that the real one lacks, and can choose the wrong order."], "caution": "The crystal's structure or ground state is in some doubt; see the notes after the results.", "structure": {"cell": {"a": 4.839}, "sites": [["Pu", "3c", 0, 0.5, 0.5], ["Sn", "1a", 0, 0, 0], ["H", "1b", 0.5, 0.5, 0.5]], "relaxed_in": "r²SCAN", "starting_structure": "a calculated one from the Alexandria database"}, "values": {"filled_shells": {"Pu 6d": {"electrons_per_atom": 2.1, "centre_eV": -2.62, "lower_mark_eV": -6.8, "upper_mark_eV": -1.0}, "Pu 5f": {"electrons_per_atom": 5.5, "centre_eV": -1.19, "lower_mark_eV": -1.8, "upper_mark_eV": -0.6}, "Sn 5s": {"electrons_per_atom": 1.1, "centre_eV": -7.46, "lower_mark_eV": -8.0, "upper_mark_eV": -6.1}, "Sn 5p": {"electrons_per_atom": 2.5, "centre_eV": -2.16, "lower_mark_eV": -3.5, "upper_mark_eV": -1.2}, "H 1s": {"electrons_per_atom": 0.9, "centre_eV": -5.62, "lower_mark_eV": -6.9, "upper_mark_eV": -3.4}}, "states_at_the_fermi_level_per_eV_per_atom": 2.41, "mean_states_per_eV_per_atom_in_ranges_from_the_fermi_level": {"−1.5 to 0 eV": 1.96, "−0.3 to 0 eV": 0.67, "0 to 0.3 eV": 1.47, "0 to 1.5 eV": 1.31}, "shares_at_the_fermi_level_percent": {"Pu 5f": 92, "Pu 6d": 6, "Sn 5p": 1, "the rest": 1}, "states_at_the_fermi_level_per_eV_per_atom_of_its_element": {"Pu 6d": 0.24, "Pu 5f": 3.69, "Sn 5s": 0.009, "Sn 5p": 0.12, "H 1s": 0.002}}, "ground_state": {"method": "r²SCAN", "program": "our DFT code", "energy_above_hull_meV_per_atom": 0, "magnetic_order": "ferromagnetic"}, "notes_on_the_results": {"notes": ["Within 1.5 eV of the Fermi level the density of states, per eV and atom and averaged over about 0.1 eV, is highest (3.88) at −1.05 eV. It stays above half of that from −1.88 to −0.73 eV, which reaches beyond those 1.5 eV. Within 1.5 eV of the Fermi level it is lowest (0.065) at −0.25 eV.", "The remaining notes are on the crystal's structure and ground state.", "Spin–orbit coupling takes the ground state's density of states at the Fermi level from 2.41 to 1.05 per eV per atom. So large a change may come from a sharp peak, and is then unreliable."]}, "run_times": {"this_property": ["Our DFT code, r²SCAN single point with density of states (5 atoms, 8×8×8 k-mesh, 14×14×14 k-mesh for the density of states, spin-polarised): 78 s on 4 vCPUs (Intel Xeon)."]}}